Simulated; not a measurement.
{"formula": "SrCaLa2Pt", "space_group": "P4/mmm", "property": "optical response and colour of a metal", "method": {"name": "r²SCAN", "program": "dft", "known_error": "In our tests on 21 metals, its reflectance near 633 nm missed the measured one by 4 percentage points in the median, but by 19 to 28 in copper, TiN and AuAl₂, and in an earlier test by 38 in VN."}, "notes": ["The spectrum is that of independent particles, without local fields or spin–orbit coupling. The free electrons' damping isn't calculated, but taken as 0.1 eV. The transitions between bands are smeared by 0.1 eV, and their lifetimes, which would smooth peaks and dips, are left out.", "A reflectance is a flat surface's at normal incidence, and the colour is that of its mirror reflection in daylight. They and ε are means over polarisations. The film is free-standing and has that mean ε, and the sunlight is AM1.5G. The sphere is far smaller than the wavelength, and a value for a range is a mean over photon energy.", "r²SCAN misplaces the f levels of La, so the transitions from or to them are unreliable.", "The lowest plasmon is taken as the first energy at which ε₁ rises through zero with an ε₂ under 2, or under 5 if that zero is sharp. The strongest peak of energy loss can lie far higher. Over 8 eV ε₁ often grazes zero, so the plasmon can be many eV wide, and another zero could have counted. Its energy hasn't been tested against measurement."], "values": {"unscreened_plasma_energy_of_free_electrons_eV": 2.88, "least_unscreened_plasma_energy_over_polarisations_eV": 2.5, "polarisation_of_plasmon_and_onset": "across c", "lowest_plasmon_eV": 10.13, "interband_onset_eV": null, "reflectance_percent": {"450 nm": 45, "550 nm": 54, "633 nm": 60, "650 nm": 61}, "permittivity_at_633_nm": {"ε1": -6.5, "ε2": 13}, "interband_ε2": {"0.5 eV": 50, "0.75 eV": 34, "1 eV": 25, "1.25 eV": 23, "1.5 eV": 18, "2 eV": 12, "3 eV": 6.5, "5 eV": 4.3}, "plasmonic_quality_−ε1/ε2_at_633_nm": 0.5, "colour_CIELAB": {"L*": 79, "a*": 3, "b*": 9, "C*": 9}, "sunlight_absorbed_by_an_opaque_piece_percent": 43, "daylight_through_a_10_nm_film_percent": 41, "width_of_hyperbolic_range_eV": 0.0, "absorption_of_a_small_sphere_in_water_um2_per_um3": {"400 to 700 nm": 32, "700 to 1350 nm": 7.0}, "mean_interband_ε2_from_800_to_2500_nm": 28}, "structure": {"cell": {"a": 5.745, "c": 5.956}, "sites": [["Sr", "1a", 0, 0, 0], ["Ca", "1c", 0.5, 0.5, 0], ["La", "2e", 0, 0.5, 0.5], ["Pt", "1d", 0.5, 0.5, 0.5]], "relaxed_in": "r²SCAN", "starting_structure": "a calculated one from the Alexandria database"}, "ground_state": {"method": "r²SCAN", "program": "dft", "energy_above_hull_meV_per_atom": 82, "magnetic_order": "none"}, "notes_on_the_results": {"notes": ["The free electrons' plasma energy is 2.88 eV (3.0 across c and 2.5 along c). The plasmon is given for light polarised across c, where the crystal conducts best. With the transitions between bands, the lowest plasmon lies at 10.13 eV, where that polarisation's ε₁ rises through zero and ε₂, with the free electrons' part, is 0.48. By axis, the lowest plasmons are: none under 8 eV across c and 7.10 eV (a zero at 3.98 eV is too damped) along c.", "For light polarised across c, the ε₂ of the transitions between bands is already over 1 at 0.3 eV, the lowest energy that is looked at, so no onset is given. A clear window, in which it stays under 1 just above the plasmon, is looked for only where the plasmon lies under 5 eV.", "At 633 nm, depending on the polarisation, it reflects 58% across c and 65% along c, a contrast of 7 points.", "Between 0.5 and 5 eV, a small sphere of it in water absorbs with its most prominent peak at 3.64 eV, where its cross-section for each volume is 70 μm² per μm³ and ε is −2.2 + 5.2i for the polarisation that absorbs most. The sphere's plasmon needs ε₁ near −3.5 and a small ε₂.", "From 3.98 eV to 5.89 eV, ε₁ is negative for one polarisation and positive for another, and that is the widest of several such stretches. But to count as hyperbolic it has to be larger in size than ε₂ in both, and no such range is 0.05 eV wide. Within that stretch it comes nearest at 4.68 eV, where ε is −1.7 + 4.8i across c and 1.8 + 2.6i along c."]}, "run_times": {"this_property": ["r²SCAN single point with independent-particle optics (5 atoms, 320 k-points, 80-point k-mesh for the optics, 124 bands, k·p interpolation between the k-points): 43 s on 4 vCPUs (AMD EPYC)."]}}